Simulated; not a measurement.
{"formula": "Ba2LuO4", "space_group": "I4/mmm", "property": "phonon-limited electrical resistivity", "method": {"name": "An attempt at harmonic phonons and their coupling to each spin's electrons by linear response in PBEsol, without spin–orbit coupling", "program": "dft", "known_error": "It leaves out magnons and disorder of the spins, and in our tests it gave 0.24 to 0.79 times the measured resistivities of seven magnets that are ordered at 300 K, and Fe's current a polarisation of 21%, against 77% measured in a film (arXiv:2412.20531)."}, "notes": ["It's in PBEsol since we don't run r²SCAN's linear response on magnets.", "The remaining notes are on the crystal's structure and ground state.", "r²SCAN can give a metal moments that are too large, or that the real one lacks, and can choose the wrong order."], "caution": "The crystal's structure or ground state is in some doubt; see the notes after the results.", "values": {"resistivity_300K_microohm_cm": null}, "structure": {"cell": {"a": 4.283, "c": 13.367}, "sites": [["Ba", "4e", 0, 0, 0.356], ["Lu", "2a", 0, 0, 0], ["O", "4c", 0, 0.5, 0], ["O", "4e", 0, 0, 0.1633]], "relaxed_in": "r²SCAN", "starting_structure": "a calculated one from the Alexandria database"}, "ground_state": {"method": "r²SCAN", "program": "dft", "energy_above_hull_meV_per_atom": 48, "magnetic_order": "ferromagnetic"}, "notes_on_the_results": {"notes": ["No value is given. In PBEsol it has an imaginary harmonic phonon, of 7.4i meV at q = (0.5, 0.5, 0) in the reciprocal axes of the cell that is given. In this magnetic order the crystal may distort, or be held by its atoms' own motion, or the functional may be wrong. In that phonon, O has 97% of the atoms' mean square displacement. That displacement is 75% in the plane of a and b and 25% along c. Of the mean square motion between O and its nearest neighbours (Lu), nearly all is across the bonds. The run stops at the first phonon past about 2.5i meV, so any that it hadn't reached may be more strongly imaginary. There were 3 runs, in which the phonons' mesh, the k-points and the Fermi surface's mesh stood for supercells of the following widths. At 11, 34 and 90 Å, some phonons came out imaginary between the calculated wavevectors. At 13, 38 and 94 Å, a calculated phonon was imaginary, at 2.4i meV. At 17, 34 and 102 Å, a calculated phonon was imaginary, at 7.4i meV. For the linear response, the crystal was first relaxed again in PBEsol, where its volume is 2.4% smaller. The moments within its atoms' spheres are 12% below the ground state's, and its net moment is 0.91 μB per formula unit, against the ground state's 1.00.", "The remaining notes are on the crystal's structure and ground state.", "The crystal's carriers and moments are those of holes in its anions' p bands. A functional without exact exchange spreads such holes too far, and so can a hybrid on the same symmetric structure. A real crystal would probably trap them, on single anions or in bonds between two, and not be a magnetic metal."]}, "run_times": {"this_property": ["PBEsol single point, 2 runs (7 atoms, spin-polarised): 7 s (72 k-points) and 47 s (800 k-points) on 4 vCPUs (Intel Xeon).", "PBEsol relaxation (7 atoms, 288 k-points, spin-polarised, 5 steps): 21 s on 4 vCPUs (Intel Xeon).", "PBEsol DFPT electron–phonon coupling with its ground state and Boltzmann resistivity, stopped early after an imaginary phonon, 3 runs (7 atoms, spin-polarised): from 6.2 min (243 k-points, 9-point q-mesh) to 25 min (9×9×9 k-mesh, 3×3×3 q-mesh) on 60 vCPUs (Intel Xeon), summing to 43 min.", "Together these used 43 vCPU-hours."]}}